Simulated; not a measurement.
{"formula": "YPtAl", "space_group": "P2_1/m", "property": "plasma frequency and Fermi velocity", "method": {"name": "r²SCAN", "program": "The DFT code and BoltzTraP2 26.3.1", "known_error": "In our tests on 28 metals, its plasma frequencies missed the measured ones by 13% in the median and were mostly too high, most of all in the magnets Fe and FeSn, at 1.7 and 2.6 times the measured."}, "notes": ["BoltzTraP2 interpolated the bands from 1208 irreducible k-points. The sums over the Fermi surface are at 300 K, without spin–orbit coupling. The plasma frequency is Drude's, unscreened. All electrons are taken to have one mean free path λ, which isn't calculated. Correlations that make electrons heavier are left out."], "caution": "The crystal's structure or ground state is in some doubt; see the notes after the results.", "values": {"plasma_frequency_eV": 2.94, "rms_fermi_velocity_1e5_m_per_s": 3.48, "resistivity_times_mean_free_path_1e-16_ohm_m2": 21.0, "lowest_plasma_frequency_eV": 1.94, "highest_plasma_frequency_eV": 4.14, "resistivity_times_mean_free_path_along_best_axis_1e-16_ohm_m2": 10.7, "resistivity_times_mean_free_path_along_worst_axis_1e-16_ohm_m2": 47.3}, "structure": {"cell": {"a": 7.019, "b": 4.266, "c": 11.835, "beta": 91.27}, "sites": [["Y", "2e", 0.0256, 0.25, 0.3745], ["Y", "2e", 0.1536, 0.25, 0.0806], ["Y", "2e", 0.5295, 0.25, 0.292], ["Pt", "2e", 0.2758, 0.25, 0.5723], ["Pt", "2e", 0.729, 0.25, 0.0916], ["Pt", "2e", 0.7631, 0.25, 0.7563], ["Al", "2e", 0.1421, 0.25, 0.7975], ["Al", "2e", 0.5046, 0.25, 0.9167], ["Al", "2e", 0.6471, 0.25, 0.5434]], "relaxed_in": "r²SCAN", "starting_structure": "a calculated one from the Alexandria database"}, "ground_state": {"method": "r²SCAN", "program": "dft", "energy_above_hull_meV_per_atom": 26, "magnetic_order": "none"}, "notes_on_the_results": {"notes": ["The plasma frequency is 4.14 eV along b, 2.25 at 26° from [10−1] and 1.94 at 2° from [101], with a root mean square of 2.94. On their own k-mesh, these sums have 0.54 states per eV and atom at the Fermi level.", "The resistivity times λ is 10.7 × 10⁻¹⁶ Ω m² along b, 35.4 at 21° from [10−1] and 47.3 at 8° from [101], with a harmonic mean of 21.0.", "The remaining notes are on the crystal's structure and ground state.", "The crystal lies 26 meV per atom above another structure of this formula, one from the Materials Project in space group Pnma."]}, "run_times": {"this_property": ["r²SCAN single point with band energies, 8 runs (18 atoms, 140 k-points): from 8 s (bands at 64 k-points) to 84 s (bands at 604 k-points) on 16 vCPUs, summing to 6.5 min.", "BoltzTraP2, band interpolation and Boltzmann transport, 4 runs (18 atoms, 12 bands): from 3 s (64 irreducible k-points) to 9 s (1,208 irreducible k-points) on 4 vCPUs (AMD EPYC), summing to 18 s.", "Together these used 1.8 vCPU-hours."]}}